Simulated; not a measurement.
{"formula": "CsAgBrF", "space_group": "P6_3mc", "property": "refractive index and optical absorption", "method": {"name": "r²SCAN+rVV10 by independent particles, moved to HSE06's gap, without excitons, local fields, phonons or spin–orbit coupling", "program": "dft", "known_error": "In our tests on 54 crystals with direct gaps over 1.2 eV, it missed the refractive index measured below the gap by 3% on average, while Abbe numbers were about a quarter too high, and absorption near the edge was often only half the measured."}, "notes": ["The onsets share the error of HSE06's gap. In our tests on 80 compounds of Cu or Ag, HSE06 missed the measured gap by 0.35 eV on average, and was usually too narrow.", "The remaining notes are on the crystal's structure and ground state.", "r²SCAN+rVV10 puts Cu's and Ag's filled d levels too high, so such a compound's gap is typically 1 to 2 eV too narrow, and can close."], "values": {"refractive_index_at_long_wavelengths": 1.74, "electronic_permittivity": 3.01, "refractive_index_at_589_nm": 1.78, "refractive_index_at_589_nm_by_polarisation": {"across c": 1.82, "along c": 1.68}, "birefringence_at_long_wavelengths": 0.113, "birefringence_at_589_nm": 0.138, "abbe_number": 23, "onset_of_direct_absorption_at_1_per_μm_eV": 3.4, "onset_above_band_gap_eV": 0.02, "onset_of_direct_absorption_at_10_per_μm_eV": 5.75, "direct_absorption_at_589_nm_per_μm": 0, "efficiency_of_an_ideal_solar_cell_0.5_μm_thick_by_direct_absorption_percent": 1.7}, "structure": {"cell": {"a": 4.55, "c": 13.113}, "sites": [["Cs", "2b", "1/3", "2/3", 0], ["Ag", "2a", 0, 0, 0.2416], ["Br", "2b", "1/3", "2/3", 0.2952], ["F", "2a", 0, 0, 0.0704]], "relaxed_in": "r²SCAN+rVV10", "starting_structure": "a calculated one from the Alexandria database"}, "ground_state": {"method": "r²SCAN+rVV10", "program": "dft", "energy_above_hull_meV_per_atom": 44, "magnetic_order": "none"}, "notes_on_the_results": {"notes": ["Every transition is moved up by 1.01 eV, which makes the least direct gap 3.38 eV, as in HSE06. That is also its band gap.", "The transition across r²SCAN+rVV10's least direct gap, at Γ, is allowed: its Kane energy 2|p|²/m is 2.31 eV, as a mean over polarisations (3.5 across c and 0.00 along c). That is summed over the 2 transitions within about 0.03 eV of the lowest.", "Some polarisation reaches 1 per μm at 3.39 eV, and at 3.85 eV all of them do, a spread of 0.46 eV. By axis, it is first reached at 3.39 eV across c and 3.85 eV along c.", "Up to 10 eV, the mean ε₂, smoothed by 0.1 eV, has peaks of 0.78 at 4.1 eV, 1.6 at 6.3 eV, 2.6 at 7.3 eV and 3.8 at 9.3 eV."]}, "run_times": {"this_property": ["HSE06 single point (8 atoms, 50 k-points): 20 s on 16 vCPUs (Intel Xeon).", "r²SCAN+rVV10 single point with independent-particle optics (8 atoms, 108 k-points, 84 bands, k·p interpolation between the k-points): 69 s on 4 vCPUs (Intel Xeon).", "r²SCAN+rVV10 single point with independent-particle optics (8 atoms, 108 k-points, 1 k-point for the optics, 16 empty bands): 43 s on 4 vCPUs (Intel Xeon).", "Together these used 13 vCPU-minutes."]}}